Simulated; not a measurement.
{"formula": "Na2PbRhF8", "space_group": "P2/m", "property": "magnetic ground state among collinear orders", "method": {"name": "r²SCAN", "program": "dft", "known_error": "On insulators without a U in our tests, it told rightly whether a magnet has a net moment or is an antiferromagnet in 124 of 135, missed measured ordered moments by 0.4 μB on average, and gave an order to 9 of 22 that really have none. Its competing phases and elements may have used any of our builds. Put on one zero, their energies agreed within 0.13 meV per atom in nine of ten, but about one magnetic run in fifty ended in another state."}, "notes": ["The moments are spins alone, and a site's is that within a sphere whose radius is about 0.4 of its atom's shortest bond. That holds only a third to three quarters of a 4d or 5d ion's spin.", "A label such as F3 counts that element's sites, in the structure's order.", "The values with spin–orbit coupling rest on a further run, with no atom moved and the spins started along c. All the others leave it out.", "The magnetic orders were compared without spin–orbit coupling, which is strong on Rh, and can change which is lowest."], "caution": "Some of these results are doubtful; see the notes after them.", "structure": {"cell": {"a": 5.133, "b": 7.378, "c": 9.451, "beta": 93.28}, "sites": [["Na", "2i", 0, 0.2415, 0], ["Na", "2k", 0, 0.259, 0.5], ["Pb", "2m", 0.4924, 0, 0.2834], ["Rh", "2n", 0.4998, 0.5, 0.7575], ["F", "2m", 0.1272, 0, 0.143], ["F", "2m", 0.2415, 0, 0.4717], ["F", "2n", 0.2079, 0.5, 0.1116], ["F", "2n", 0.211, 0.5, 0.6208], ["F", "4o", 0.3347, 0.3109, 0.3467], ["F", "4o", 0.3375, 0.3071, 0.8573]], "relaxed_in": "r²SCAN", "starting_structure": "a calculated one from the Alexandria database"}, "values": {"magnetic_order": "ferromagnetic", "kind_of_order_is_decided_in_this_method": false, "net_moment_μB_per_formula_unit": 1.0, "magnetisation_T": 0.065, "site_moments_μB": {"Rh": 0.57, "F3": 0.08, "F4": 0.07}, "with_spin_orbit": {"sizes_of_spin_moments_μB": {"Rh": 0.56}, "net_spin_moment_μB_per_formula_unit": 0.97}, "without_it_on_the_same_k_points": {"sizes_of_spin_moments_μB": {"Rh": 0.57}, "net_spin_moment_μB_per_formula_unit": 1.0}, "list_of_orders_from_another_structure_or_filling": [{"order": "parallel spins", "energy_meV_per_magnetic_atom": 0}, {"order": "spins opposed in all of the Rh–Rh pairs at 4.73 Å, all at 5.13 Å and none at 7.38 Å", "energy_meV_per_magnetic_atom": 2.5}, {"order": "spins opposed in all of the Rh–Rh pairs at 4.73 Å, none at 5.13 Å and none at 7.38 Å", "energy_meV_per_magnetic_atom": 3.1}, {"order": "spins opposed in none of the Rh–Rh pairs at 4.73 Å, none at 5.13 Å and all at 7.38 Å", "energy_meV_per_magnetic_atom": 3.4}]}, "ground_state": {"method": "r²SCAN", "program": "dft", "energy_above_hull_meV_per_atom": 39}, "notes_on_the_results": {"notes": ["By their coarse meshes of k-points, the list's energies can be several meV off.", "The runs in the list of orders had another structure, spin state or filling of the orbitals than the ground state, so their energies don't measure the coupling of its spins.", "The crystal's relaxation began in space group P2/m with 12 atoms in the primitive cell, and didn't keep that symmetry.", "The magnetic order is undecided, since the lowest states are too close to rank with confidence. One of them has opposed spins and no net moment, and the values are for another.", "This is the lowest state found from 16 collinear starts. The list's distances and energies, per Rh, are from rougher runs with fewer k-points, on one structure from earlier in the search, far from the final one. With the two compared states relaxed and with the full k-points, the best other state (spins opposed in half of the pairs at 4.73 Å, all at 5.13 Å and all at 7.38 Å) lies within 0.1 meV per Rh of it. The best other state turns over less often than the simplest orders do, as with two layers up and two down, or unevenly, as with one spin in four. Against parallel spins, the lowest of the simplest lies at +2.5 meV per Rh in the rougher runs. The gap depends on the order: in r²SCAN and on the same k-points, another state, with opposed spins and no net moment, has a gap that is 0.12 eV wider. The list leaves out further states, from +5.5 up.", "Parallel spins gain 436 meV per Rh by a distortion that changes the crystal's symmetry, to which an opposed order led, and the comparison allows for that.", "Without a U, the gap in r²SCAN of a compound with moments on an open d shell can be several times too narrow."]}}